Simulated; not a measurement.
{"formula": "Mg3Rh2PtZn3", "space_group": "P-62m", "property": "plasma frequency and Fermi velocity", "method": {"name": "r²SCAN", "program": "The DFT code and BoltzTraP2 26.3.1", "known_error": "In our tests on 28 metals, its plasma frequencies missed the measured ones by 13% in the median and were mostly too high, most of all in the magnets Fe and FeSn, at 1.7 and 2.6 times the measured."}, "notes": ["BoltzTraP2 interpolated the bands from 144 irreducible k-points. The sums over the Fermi surface are at 300 K, without spin–orbit coupling. The plasma frequency is Drude's, unscreened. All electrons are taken to have one mean free path λ, which isn't calculated. Correlations that make electrons heavier are left out."], "structure": {"cell": {"a": 7.369, "c": 2.914}, "sites": [["Mg", "3f", 0.2945, 0, 0], ["Rh", "2c", "1/3", "2/3", 0], ["Pt", "1b", 0, 0, 0.5], ["Zn", "3g", 0.6151, 0, 0.5]], "relaxed_in": "r²SCAN", "starting_structure": "a calculated one from the Alexandria database"}, "values": {"plasma_frequency_eV": 4.94, "rms_fermi_velocity_1e5_m_per_s": 6.8, "resistivity_times_mean_free_path_1e-16_ohm_m2": 14.2, "lowest_plasma_frequency_eV": 4.76, "highest_plasma_frequency_eV": 5.27, "resistivity_times_mean_free_path_along_best_axis_1e-16_ohm_m2": 11.3, "resistivity_times_mean_free_path_along_worst_axis_1e-16_ohm_m2": 16.2}, "ground_state": {"method": "r²SCAN", "program": "dft", "energy_above_hull_meV_per_atom": 111, "magnetic_order": "none"}, "notes_on_the_results": {"notes": ["The plasma frequency is 4.76 eV in the ab plane and 5.27 along c, with a root mean square of 4.94. On their own k-mesh, these sums have 0.31 states per eV and atom at the Fermi level.", "The resistivity times λ is 16.2 × 10⁻¹⁶ Ω m² in the ab plane and 11.3 along c, with a harmonic mean of 14.2."]}, "run_times": {"this_property": ["r²SCAN single point with band energies, 2 runs (9 atoms, 378 k-points): 39 s (bands at 72 k-points) and 55 s (bands at 144 k-points) on 4 vCPUs (Intel Xeon).", "r²SCAN single point with band energies (9 atoms, 378 k-points, bands at 320 k-points): 24 s on 16 vCPUs (Intel Xeon).", "BoltzTraP2, band interpolation and Boltzmann transport, 2 runs (9 atoms, 7 bands): 6 s (72 irreducible k-points) and 9 s (144 irreducible k-points) on 4 vCPUs (AMD EPYC).", "Together these used 14 vCPU-minutes."]}}